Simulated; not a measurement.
{"formula": "RbCuScSe3", "space_group": "Cmcm", "property": "electric field gradients and quadrupole couplings", "method": {"name": "r²SCAN+rVV10", "program": "dft", "known_error": "In our tests on 74 crystals, 83 quadrupole couplings of various elements lay typically 10% from the measured ones, and within 25% four times in five, though small ones can be far off."}, "notes": ["The gradients are for atoms at rest. Vzz is the tensor's principal value of largest size. A coupling is the size of eQVzz/h, for the isotope's tabulated quadrupole moment Q (Stone, IAEA, INDC(NDS)-0833, 2021). A site's number counts its element's sites in the structure's order."], "caution": "Some of these results are doubtful; see the notes after them.", "values": {"sites": {"Rb": {"Vzz_1e21_V_per_m2": 3.48, "asymmetry": 0.66, "isotope": "87Rb", "quadrupole_coupling_size_MHz": 11.2, "highest_NQR_line_MHz": 6.01}, "Cu": {"Vzz_1e21_V_per_m2": -2.98, "asymmetry": 0.57, "Vzz_axis": "along c", "isotope": "63Cu", "quadrupole_coupling_size_MHz": 15.9, "highest_NQR_line_MHz": 8.35}, "Sc": {"Vzz_1e21_V_per_m2": 1.54, "asymmetry": 0.66, "isotope": "45Sc", "quadrupole_coupling_size_MHz": 8.21, "highest_NQR_line_MHz": 1.68}, "Se1": {"Vzz_1e21_V_per_m2": 14.4, "asymmetry": 0.7}, "Se2": {"Vzz_1e21_V_per_m2": -8.66, "asymmetry": 0.91}}}, "structure": {"cell": {"a": 3.806, "b": 15.406, "c": 10.186}, "sites": [["Rb", "4c", 0, 0.2538, 0.25], ["Cu", "4c", 0, 0.5344, 0.25], ["Sc", "4a", 0, 0, 0], ["Se", "4c", 0, 0.9376, 0.25], ["Se", "8f", 0, 0.3807, 0.5546]], "relaxed_in": "r²SCAN+rVV10", "starting_structure": "a calculated one from the Alexandria database"}, "ground_state": {"method": "r²SCAN+rVV10", "program": "dft", "energy_above_hull_meV_per_atom": 16, "magnetic_order": "none"}, "notes_on_the_results": {"notes": ["At Cu, a coarser mesh of k-points changes the gradient by 7%.", "By Löwdin's projections, Cu's d orbitals hold 9.66 electrons, and dxy + dx²−y² − (dxz + dyz)/2 − dz² is −0.04, with z along the axis of Vzz. These counts move charge from anions to cations, so they compare only between sites with like neighbours, and to about 0.03 electron. A positive imbalance makes Vzz more positive, but uneven p orbitals, which aren't counted, often outweigh it.", "At Rb, Sc, Se1 and Se2, a coarser mesh of k-points may change the gradient by up to a quarter, or by 0.04 × 10²¹ V/m² where it is small.", "Where the asymmetry is near 1, Vzz's sign and axis say little."]}, "run_times": {"this_property": ["r²SCAN+rVV10 single point with electric field gradients, 2 runs (12 atoms): 22 s (320 k-points) and 40 s (800 k-points) on 16 vCPUs (Intel Xeon).", "r²SCAN+rVV10 single point (12 atoms, 320 k-points): 19 s on 16 vCPUs (Intel Xeon).", "Together these used 22 vCPU-minutes."]}}